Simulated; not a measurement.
{"formula": "InRhCl6", "space_group": "C2", "property": "refractive index and optical absorption", "method": {"name": "r²SCAN+rVV10 by independent particles, moved to HSE06's gap, without excitons, local fields, phonons or spin–orbit coupling", "program": "dft", "known_error": "In our tests on 54 crystals with direct gaps over 1.2 eV, it missed the refractive index measured below the gap by 3% on average, while Abbe numbers were about a quarter too high, and absorption near the edge was often only half the measured."}, "notes": ["Local fields would lower the index and the absorption most for light polarised perpendicular to its layers. In our tests on four layered semiconductors, that index less the one within the layers was 0.2 to 0.6 too high, so a large birefringence may be half the real one, and a small one many times too small or of the wrong sign.", "If this gap lies between the filled and the empty d levels of Rh, excitations within that shell can absorb light far below it.", "The onsets share the error of HSE06's gap. In our tests on 13 compounds of Ru, Rh or Os without moments, to which it gave under 2.3 eV, HSE06's gap was always wider than the measured one, by 0.35 eV on average.", "Coordinates of k are in the reciprocal axes of the conventional cell.", "The remaining notes are on the crystal's structure and ground state.", "In our tests on compounds of Rh, Ir, Pd, Pt or Au with oxygen or a halogen, the gap in r²SCAN+rVV10 was typically 30 to 50% narrower than HSE06's, which may itself be too wide."], "values": {"refractive_index_at_long_wavelengths": 2.0, "electronic_permittivity": 4.0, "refractive_index_at_589_nm": 2.07, "refractive_index_at_589_nm_by_polarisation": {"nearly perpendicular to the ab plane": 2.01, "at 4° from a": 2.09, "along b": 2.09}, "birefringence_at_long_wavelengths": 0.066, "birefringence_at_589_nm": 0.078, "abbe_number": 21, "onset_of_direct_absorption_at_1_per_μm_eV": 3.7, "onset_above_band_gap_eV": 0.28, "onset_of_direct_absorption_at_10_per_μm_eV": 3.83, "direct_absorption_at_589_nm_per_μm": 0, "efficiency_of_an_ideal_solar_cell_0.5_μm_thick_by_direct_absorption_percent": 0.6}, "structure": {"cell": {"a": 6.221, "b": 10.74, "c": 6.108, "beta": 109.3}, "sites": [["In", "2a", 0, 0, 0], ["Rh", "2a", 0, 0.3333, 0], ["Cl", "4c", 0.2245, 0.178, 0.239], ["Cl", "4c", 0.232, 0.3358, 0.7659], ["Cl", "4c", 0.2342, 0.4859, 0.2371]], "relaxed_in": "r²SCAN+rVV10", "starting_structure": "a calculated one from the Open Quantum Materials Database"}, "ground_state": {"method": "r²SCAN+rVV10", "program": "dft", "energy_above_hull_meV_per_atom": 0, "magnetic_order": "none"}, "notes_on_the_results": {"notes": ["Every transition is moved up by 1.35 eV, which makes the least direct gap 3.54 eV, as in HSE06. The band gap in HSE06 is 3.42 eV, and without phonons nothing is absorbed between the two.", "The transition across r²SCAN+rVV10's least direct gap, at the zone-boundary point k = (0, 1, 0.5), is forbidden or nearly so: its Kane energy 2|p|²/m is under 0.01 eV. The first transition at that point whose mean Kane energy is 1 eV or more lies 1.91 eV higher.", "The polarisations' onsets lie close together: their spread, from where one reaches 1 per μm to where all do, is 0.06 eV.", "Up to 11 eV, the mean ε₂, smoothed by 0.1 eV, has peaks of 1.4 at 4.0 eV, 5.7 at 5.5 eV, 5.5 at 6.9 eV and 3.6 at 10.7 eV."]}, "run_times": {"this_property": ["HSE06 single point with band energies (8 atoms, 60 k-points, bands at 7 k-points): 18 s on 16 vCPUs (AMD EPYC).", "r²SCAN+rVV10 single point with independent-particle optics (8 atoms, 100 k-points, 77 bands, k·p interpolation between the k-points): 55 s on 4 vCPUs (Intel Xeon).", "r²SCAN+rVV10 single point with independent-particle optics (8 atoms, 100 k-points, 1 k-point for the optics, 20 empty bands): 28 s on 4 vCPUs (AMD EPYC).", "Together these used 10 vCPU-minutes."]}}